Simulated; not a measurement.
{"formula": "Sr3Ag3In", "space_group": "C2/m", "property": "Bader charges", "method": {"name": "r²SCAN, with Bader's analysis of the density", "program": "our DFT code", "known_error": "In our tests on over 100 crystals, our DFT code's and VASP's mean charges of an element differed by 0.01 e in the median, and by about 0.3 e at most, in perchlorates, where our DFT code's match a calculation with all the electrons."}, "notes": ["Sites are numbered by element in the order of the structure's list, and are given only where an element's atoms differ by 0.05 e or more.", "A Bader charge is not an oxidation state: in a salt it's usually smaller, and in an alloy it also counts how the atoms share the space.", "Our own script averages the atoms' charges, and gives any maximum of the density on a bond between two like atoms of a non-metal or metalloid to those atoms.", "Electrons between the atoms, as in an electride, count as an atom's unless the density has a maximum there."], "structure": {"cell": {"a": 12.192, "b": 4.644, "c": 15.931, "beta": 109.84}, "sites": [["Sr", "4i", 0.0246, 0, 0.3831], ["Sr", "4i", 0.1056, 0, 0.9229], ["Sr", "4i", 0.2432, 0, 0.2326], ["Ag", "4i", 0.3747, 0, 0.4605], ["Ag", "4i", 0.3983, 0, 0.9221], ["Ag", "4i", 0.462, 0, 0.7661], ["In", "4i", 0.2576, 0, 0.5952]], "relaxed_in": "r²SCAN", "starting_structure": "a calculated one from the Alexandria database"}, "values": {"mean_charges_e": {"Sr": 1.3, "Ag": -1.16, "In": -0.43}, "charges_of_unlike_sites_e": {"Ag1": -0.89, "Ag2": -1.28, "Ag3": -1.32}, "mean_basin_volumes_Å3": {"Sr": 23.2, "Ag": 37.1, "In": 31.2}}, "ground_state": {"method": "r²SCAN", "program": "our DFT code", "energy_above_hull_meV_per_atom": 37, "magnetic_order": "none"}, "run_times": {"this_property": ["Our DFT code, r²SCAN single point with Bader charges (14 atoms, 288 k-points): 17 s on 16 vCPUs (AMD EPYC)."]}}